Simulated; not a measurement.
{"formula": "LiCoO2", "space_group": "R-3m", "property": "the elastic constants, and the bulk, shear and Young's moduli", "method": {"name": "small strains, starting from the crystal as relaxed in r²SCAN", "program": "our DFT code", "run_in": "r²SCAN", "as_run": ["Our DFT code strained the relaxed crystal, in r²SCAN."], "by_quantity": ["bulk modulus: r²SCAN, Hill's mean"], "in_general": "The cell is strained slightly along each independent direction, its atoms are relaxed, and the elastic constants are read from the stresses, in the ground state's own method and magnetic order. The moduli are Hill's means for a dense polycrystal at 0 K. They say how a perfect crystal gives at first, and nothing of when it yields or breaks. Our DFT code, VASP or ABINIT gives the forces and stresses, and our own scripts fit the constants to them. Outside our DFT code they also relax the atoms, and they correct VASP's stress for its cutoff."}, "notes": ["Our DFT code strained the relaxed crystal, in r²SCAN."], "values": {"bulk_modulus_in_GPa": 164, "shear_modulus_in_GPa": 102, "Young's_modulus_in_GPa": 254}, "structure": {"cell": {"a": 2.809, "c": 13.944}, "sites": [["Li", "3a", 0, 0, 0], ["Co", "3b", 0, 0, 0.5], ["O", "6c", 0, 0, 0.2396]], "relaxed_in": "r²SCAN", "starting_structure": "a measured one from the Crystallography Open Database"}, "notes_on_the_results": {"notes": ["Elastic constants in GPa (atoms relaxed under strains of about 1%, x along a and y in the plane of a and b): C₁₁ = 401, C₁₂ = 108, C₁₃ = 67.9, C₃₃ = 242, C₄₄ = 67.2, C₁₄ = −3.7.", "A polycrystal, by Hill's mean: bulk modulus 164 GPa, shear modulus 102 GPa, Young's modulus 254 GPa, Poisson's ratio 0.24."]}, "run_times": {"this_calculation": ["Our DFT code, r²SCAN relaxation in a fixed cell for the elastic constants, 4 runs (4 atoms, 500 k-points): from 7 s (3 steps) to 30 s (4 steps) on 4 vCPUs (Intel Xeon), summing to 74 s."]}}